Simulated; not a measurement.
{"formula": "RbCuO2", "space_group": "Cmcm", "property": "lattice thermal conductivity", "of": {"temperature_K": 300}, "method": {"name": "the phonons' Boltzmann equation with three-phonon, four-phonon and isotope scattering, and wave-like tunnelling between branches, on forces from r²SCAN", "program": "The DFT code, phono3py 4.13 and FourPhonon 1.3, with our own scripts for the force constants", "known_error": "In our test of r²SCAN near 300 K on 44 crystals that are bonded in three dimensions, it lay typically 13% above single crystals' measured values and 50% above polycrystals', and one in ten was off by a factor of 2."}, "notes": ["The conductivity is a mean over directions, for the perfect lattice as it is at 0 K, whether or not that survives to this temperature.", "The force constants were fitted to the forces in 140 randomly displaced supercells, with Born charges found by perturbation theory with r²SCAN.", "The strongest bonds set the cubic forces' share, which says little of a loosely held atom.", "The carriers' medians are weighted by the heat that each mode carries, and that of the free path needn't be the product of the other two. These medians follow whichever modes still carry the heat, so more scattering can raise them.", "The carriers' speed along a direction is only its part that way, and the figures that name no direction are of the mean.", "Branches are counted from the lowest at each wavevector.", "The phonons' mesh has 1,430 wavevectors, and a listed mode's share of the heat is that of all its equivalent wavevectors together. The modes nearest Γ also stand for the longer waves that the mesh misses, so their shares, and those of the lowest frequencies, depend on the mesh. The four-phonon rates are sampled at random, so the lifetime and share of a mode that is scattered mostly that way can be far off.", "Tunnelling between branches is in the conductivity, and is left out of the shares of the heat and of the medians.", "Wavevectors q are in the reciprocal axes of the conventional cell.", "The remaining notes are on the crystal's structure and ground state.", "In our tests on oxides and fluorides of Cu or Ag that is beyond divalent, the gap in r²SCAN was typically 45 to 65% narrower than HSE06's, which may itself be too wide."], "structure": {"cell": {"a": 4.84, "b": 11.878, "c": 5.407}, "sites": [["Rb", "4c", 0, 0.1915, 0.25], ["Cu", "4c", 0, 0.498, 0.25], ["O", "8f", 0, 0.3976, -0.0038]], "relaxed_in": "r²SCAN", "starting_structure": "a measured one from the Crystallography Open Database"}, "values": {"conductivity_W_per_m_K": 5.3, "conductivity_by_axis_W_per_m_K": {"a": 1.6, "b": 2.2, "c": 12}, "isotopically_pure_conductivity_W_per_m_K": 5.4, "conductivity_in_100_nm_grains_W_per_m_K": 4.6, "conductivity_by_axis_within_one_100_nm_grain_W_per_m_K": {"a": 1.0, "b": 1.6, "c": 11}, "frequency_below_which_heat_is_carried_in_100_nm_grains_cm-1": {"50%": 161, "90%": 338}, "percent_of_heat_by_the_lowest_three_branches_in_100_nm_grains": 26, "lattice_thermal_diffusivity_mm2_per_s": 3.1, "isochoric_heat_capacity_MJ_per_m3_K": 1.71, "heat_carriers": {"median_free_path_nm": 7.3, "median_speed_km_per_s": 3.5, "median_lifetime_ps": 1.7, "percent_of_heat_capacity_that_carries_half_the_heat": 8.3}, "heat_carriers_along_the_best_direction": {"median_speed_km_per_s": 4.1, "median_lifetime_ps": 1.3, "percent_of_heat_capacity_that_carries_half_the_heat": 6.5}, "heat_carriers_along_the_worst_direction": {"median_speed_km_per_s": 1.3, "median_lifetime_ps": 16, "percent_of_heat_capacity_that_carries_half_the_heat": 0.36}, "frequency_below_which_heat_is_carried_cm-1": {"50%": 158, "90%": 337}, "percent_of_heat_by_frequency_cm-1": {"0 to 100": 40, "100 to 200": 18, "200 to 300": 24, "300 to 400": 10, "400 to 500": 0, "500 to 600": 3, "over 600": 4}, "percent_of_heat_by_branch": {"1": 12, "2": 11, "3": 11, "4": 3, "5": 2, "6": 1, "7 to 24": 60}, "modes_that_carry_the_most_heat": [{"branch": 2, "at": "q = (1/13, 0, 0)", "equivalent_wavevectors": 2, "frequency_cm-1": 8, "speed_km_per_s": 1.6, "lifetime_ps": 450, "percent_of_heat": 1.6}, {"branch": 3, "at": "q = (0, 1/5, 0)", "equivalent_wavevectors": 2, "frequency_cm-1": 24, "speed_km_per_s": 4.2, "lifetime_ps": 46, "percent_of_heat": 1.2}, {"branch": 3, "at": "q = (1/13, 1/5, 0)", "equivalent_wavevectors": 4, "frequency_cm-1": 28, "speed_km_per_s": 3.8, "lifetime_ps": 31, "percent_of_heat": 1.1}, {"branch": 3, "at": "q = (1/13, 0, 0)", "equivalent_wavevectors": 2, "frequency_cm-1": 15, "speed_km_per_s": 2.8, "lifetime_ps": 84, "percent_of_heat": 1.0}, {"branch": 2, "at": "q = (1/13, 1/5, 1/11)", "equivalent_wavevectors": 8, "frequency_cm-1": 27, "speed_km_per_s": 2.9, "lifetime_ps": 26, "percent_of_heat": 0.9}, {"branch": 3, "at": "q = (1/13, 0, 1/11)", "equivalent_wavevectors": 4, "frequency_cm-1": 36, "speed_km_per_s": 5.0, "lifetime_ps": 14, "percent_of_heat": 0.9}, {"branch": 1, "at": "q = (0, 1/5, 0)", "equivalent_wavevectors": 2, "frequency_cm-1": 9, "speed_km_per_s": 1.5, "lifetime_ps": 220, "percent_of_heat": 0.8}, {"branch": 3, "at": "q = (0, 0, 1/11)", "equivalent_wavevectors": 2, "frequency_cm-1": 36, "speed_km_per_s": 5.2, "lifetime_ps": 18, "percent_of_heat": 0.8}], "heat_capacity_weighted_anharmonic_linewidth_percent_of_frequency": 3.2, "cubic_forces_at_classical_thermal_displacements_percent_of_harmonic": 17, "four_phonon_percent_of_heat_carrying_phonons_scattering": 18, "tunnelling_percent_of_conductivity": 5}, "ground_state": {"method": "r²SCAN", "program": "dft", "energy_above_hull_meV_per_atom": 0, "magnetic_order": "none"}, "notes_on_the_results": {"notes": ["The conductivity would be 28% higher without four-phonon scattering, and 8% lower in the relaxation-time approximation.", "Our own correction for the longest sound waves, which phono3py's mesh samples poorly, gives 5% of the conductivity.", "The grains' walls are taken to scatter every phonon. The conductivity in grains includes 0.25 W/(m K) of tunnelling, which was calculated again with the walls' scattering added to the modes' widths. The values by axis within one grain include tunnelling.", "Tunnelling isn't calculated again for the mean values without four-phonon scattering and with one isotope of each element, but is held at 0.25 W/(m K).", "By the fitted force constants, the lowest optical mode at Γ is 70 cm⁻¹, moving the atoms mostly along a, with 62% of its kinetic energy on Rb and 38% on O; and the lowest mode of the waves that double the cell, at q = (1/2, 1/2, 0), is 37 cm⁻¹, with 43% of its kinetic energy on Cu, 38% on Rb and 19% on O. Under 40 cm⁻¹ the fit can be off by tens of cm⁻¹, and can hide a weak instability. A mode can be low because its atoms are heavy, so these shares needn't show which atom is held most loosely.", "A separate calculation of its harmonic spectrum, by frozen waves, found no imaginary mode at its own wavevectors."]}, "run_times": {"this_property": ["Drawing of randomly displaced supercells: 2 s on 4 vCPUs (AMD EPYC).", "r²SCAN single point, 108 runs: from 15 s (24 atoms, 12 k-points) to 34 s (40 atoms, 2×2×2 k-mesh) on 4 vCPUs (AMD EPYC), summing to 45 min.", "r²SCAN single point, 36 runs: from 9 s (40 atoms, 9 k-points) to 18 s (40 atoms, 18 k-points) on 16 vCPUs (AMD EPYC), summing to 7.0 min.", "r²SCAN DFPT permittivity and Born charges with their ground state (8 atoms, 96 k-points, further k-points of its own for the field's response): 10 s on 16 vCPUs (AMD EPYC).", "phono3py and FourPhonon, phonon Boltzmann transport with three-phonon scattering and randomly sampled four-phonon processes, after a fit of force constants to given forces (8 atoms, 1,430 three-phonon q-points): 6.3 min on 16 vCPUs (AMD EPYC).", "Together these used 6.6 vCPU-hours."]}}